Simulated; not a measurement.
{"title": "Ge (adatom) + In (top layer) → Ge (top layer) + In (adatom), on InN(11-20), with its path", "sort": "an adatom's exchange into the top layer", "process": "epitaxy on InN from the vapour, or its doping, pretreatment or contamination", "equation": "Ge (adatom) + In (top layer) → Ge (top layer) + In (adatom)", "surface": "InN(11-20): the unreconstructed a-plane. It is clean. Before the step it holds one adatom, in the lowest place that was found outside the top layer. The displaced atom ends wherever the lowest path that was found leaves it, which needn't be its own lowest place.", "series": [{"series": "an adatom's exchange into the top layer, as the dopant changes (its sublattice: cation sites; crystal: InN; face: (11-20); cover: none)", "what_changes": "the dopant", "here": "Ge"}, {"series": "an adatom's exchange into the top layer, as the crystal changes (dopant: Ge; its sublattice: cation sites; face: (11-20); cover: none)", "what_changes": "the crystal", "here": "InN"}, {"series": "an adatom's exchange into the top layer, as the face changes (dopant: Ge; its sublattice: cation sites; crystal: InN; cover: none)", "what_changes": "the face", "here": "(11-20)"}], "method": {"slab": "The slab has 5 atomic layers, and was built at the bulk's r²SCAN+rVV10 lattice constants. Its lowest layer is held, as is the underside's ending of H. The top's reconstruction and cover were chosen, and weren't tested against others. For this record DFT relaxed all but the 32 held atoms of the slab's 97 (In₄₀GeN₄₀H₁₆), in a periodic cell of 12.25 by 11.41 Å at 90° (1.40 nm²) that is 22.5 Å high.", "dft": "Plane-wave PAW DFT in our DFT code, with a cutoff of 510 eV (around which the plane waves fade out), a 2×2 mesh of k-points shifted from Γ by 0.5 and 0.5 of a step, Gaussian smearing of 0.02 eV and a dipole correction. Structures were converged on r²SCAN+rVV10's own forces, to 0.03 eV/Å unless a doubt says otherwise, by our optimiser, in which a learned potential only chooses the next point. Each energy is then a single point with a search for lower electronic states, magnetic ones included. The values in HSE06-D3(BJ), rev-vdW-DF2 and RPBE are such single points on r²SCAN+rVV10's structures, and not those methods' own minima or saddles. RPBE has no dispersion term, so can put a state that dispersion binds, as it does a large adsorbed molecule, far too high.", "search": "Paths were searched with the potential PET-MAD (PET-MAD-S 1.6, learned from r²SCAN without spin), with D3(BJ) added. It relaxed 32 chains of images to 8 given ends, and found 32 paths, repeats included. 3 of the lowest paths were then tried in DFT. The record gives one that runs downhill from the gas if there is one, and otherwise the lowest, preferring those without side reactions. Each saddle has a negative curvature in DFT, and was followed down on both sides. A lower path, or another reaction altogether, may exist.", "zero_point_terms": "They are harmonic, from the vibrations of 7 atoms at and around the reacting bonds, with all the others held. Each is for r²SCAN+rVV10's own states, and needn't suit a method whose value is between others.", "warnings": "The optimiser's points go through the program's interface for dynamics, which can warn of a trajectory's energy whenever the search jumps to an unrelated structure. A real change of electronic state at a given structure shows against its single point, and is then listed as a doubt."}, "known_errors": ["This sort of step hasn't been checked against measurements. Where 17 of our saddles' energies from the gas were set against experiments, mostly for small molecules on silicon and metals, r²SCAN+rVV10 was off by 0.38 eV on average (70% of their mean size), and too low in 16. On the same structures the error was 0.30 eV (55%) in rev-vdW-DF2, 0.28 eV (51%) in RPBE.", "In 94 random steps of this kind, a second search with two to four times the tries found a path more than 0.1 eV lower, or one with no barrier, in 6, where barriers averaged 1.0 eV. Six slower ones hadn't ended, and neither search can find a mechanism that wasn't among its routes.", "On our structures, mostly of non-metals, VASP's single points repeated 133 of r²SCAN+rVV10's barriers to 0.008 eV on average (1% of their mean size), and 159 reaction energies to 0.012 eV (1%). A finer k-mesh moved such values by under 0.01 eV on average (under 1%), and by 0.17 eV at most.", "Energies are electronic ones, extrapolated to no smearing, with no zero-point, thermal or entropy terms and no spin–orbit coupling. They hold for this slab and coverage, and the slab's size wasn't varied for this case."], "reacting_bonds": {"site_and_mechanism": "the Ge adatom takes a top In atom's place, and pushes it out onto the surface"}, "outcome": "Three saddles were found on the path.", "values": [{"quantity": "barrier", "definition": "The energy of saddle 2 less that of the surface before the step. It's the path's largest rise from a minimum to a later saddle.", "eV": {"r²SCAN+rVV10": 0.76, "HSE06-D3(BJ)": 0.78, "rev-vdW-DF2": 0.68, "RPBE": 0.64}, "agreement": "The slab's 3 methods with dispersion span 0.10 eV, or 13% of r²SCAN+rVV10's value.", "zero_point_term_to_add_eV": {"r²SCAN+rVV10": -0.01}}, {"quantity": "reverse barrier", "definition": "The energy of saddle 2 less that of intermediate 2. It's the largest such rise on the way back from the path's end.", "eV": {"r²SCAN+rVV10": 2.17, "HSE06-D3(BJ)": 2.27, "rev-vdW-DF2": 2.03, "RPBE": 1.97}, "agreement": "The slab's 3 methods with dispersion span 0.24 eV, or 11% of r²SCAN+rVV10's value.", "zero_point_term_to_add_eV": {"r²SCAN+rVV10": -0.03}}, {"quantity": "reaction energy", "definition": "The energy of the path's end less that of the surface before the step. It's negative where the step releases energy. The product is the minimum in which this path ends, and may not be the lowest.", "eV": {"r²SCAN+rVV10": -1.38, "HSE06-D3(BJ)": -1.46, "rev-vdW-DF2": -1.33, "RPBE": -1.31}, "agreement": "The slab's 3 methods with dispersion agree on the sign, and span 0.13 eV, or 9% of r²SCAN+rVV10's value. RPBE, without dispersion, has the same sign as r²SCAN+rVV10.", "zero_point_term_to_add_eV": {"r²SCAN+rVV10": 0.01}}, {"quantity": "reaction energy to the lowest product found", "definition": "The same equation's energy, to the lowest product found, which DFT relaxed from a like state that this or another case had reached on the same face. This case's series take this value. In it In10 is bonded to N3, In9, In5 and In21; Ge97 is bonded to N7, N12 and N24.", "eV": {"r²SCAN+rVV10": -1.57, "HSE06-D3(BJ)": -1.66, "rev-vdW-DF2": -1.44, "RPBE": -1.44}, "agreement": "The slab's 3 methods with dispersion agree on the sign, and span 0.22 eV, or 14% of r²SCAN+rVV10's value. RPBE, without dispersion, has the same sign as r²SCAN+rVV10."}], "rate_constants": {"about": "log₁₀ of rates in s⁻¹ over one saddle at one site, by harmonic transition-state theory. Each takes its method's energies, and r²SCAN+rVV10's quantum vibrations of the atoms that the zero-point terms cover, with those under 50 cm⁻¹ raised to that. The spread is that of the methods with dispersion. It isn't the whole error, since tunnelling, other paths, anharmonic motion and the other atoms' entropy are left out. None is given where a barrier is too low for the theory, or from a molecule that the method binds by under 3kT. They haven't been checked against measurements, and aren't rates of growth or etching.", "tables": [{"of": "From the surface before the step over saddle 2.", "rates": [{"celsius": 400, "log10_per_second": {"r²SCAN+rVV10": 7.1, "HSE06-D3(BJ)": 7.0, "rev-vdW-DF2": 7.7, "RPBE": 8.0}, "spread_in_decades": 0.7}, {"celsius": 550, "log10_per_second": {"r²SCAN+rVV10": 8.1, "HSE06-D3(BJ)": 8.0, "rev-vdW-DF2": 8.7, "RPBE": 8.9}, "spread_in_decades": 0.7}, {"celsius": 700, "log10_per_second": {"r²SCAN+rVV10": 8.8, "HSE06-D3(BJ)": 8.8, "rev-vdW-DF2": 9.3, "RPBE": 9.5}, "spread_in_decades": 0.5}]}, {"of": "Backwards from intermediate 2 over saddle 2.", "rates": [{"celsius": 400, "log10_per_second": {"r²SCAN+rVV10": -3.2, "HSE06-D3(BJ)": -4.0, "rev-vdW-DF2": -2.2, "RPBE": -1.7}, "spread_in_decades": 1.8}, {"celsius": 550, "log10_per_second": {"r²SCAN+rVV10": -0.3, "HSE06-D3(BJ)": -0.9, "rev-vdW-DF2": 0.6, "RPBE": 1.0}, "spread_in_decades": 1.5}, {"celsius": 700, "log10_per_second": {"r²SCAN+rVV10": 1.8, "HSE06-D3(BJ)": 1.2, "rev-vdW-DF2": 2.5, "RPBE": 2.8}, "spread_in_decades": 1.3}]}]}, "notes": ["HSE06-D3(BJ)'s values are less sure, since the program warned of saddle 1 and saddle 3 (dispersion reference change)."], "states": {"about": "All of these are r²SCAN+rVV10's, unless a key names another method. An atom's number is its place in the cell, and a bonded neighbour is any atom within about 1.3 times the sum of the covalent radii, which at a saddle can be a mere contact. Energies count from the surface before the step, with any arriving gas far away. An imaginary wavenumber is from DFT's curvature along a direction that the optimiser's model gave, so its size is a lower limit. A slab's gap and edges are those of the whole thin slab at its k-points, surface states and underside included, so they aren't the material's own. Those points omit Γ, so they can overstate even the slab's gap, and serve only to compare states. The dipole is the whole cell's, and is positive where its positive end is on top.", "in_order": [{"state": "the surface before the step", "is": "a minimum", "energy_eV": 0.0, "bonded_neighbours_Å": {"Ge97": "N4 1.92, In10 2.80, In6 2.89", "In6": "N8 2.10, N3 2.12, N20 2.21, Ge97 2.89"}, "bader_charges_e": {"Ge97": 0.42, "In6": 1.32}, "gap_eV": {"r²SCAN+rVV10": 0.85, "HSE06-D3(BJ)": 1.31}, "band_edges_from_the_vacuum_eV": {"r²SCAN+rVV10": {"highest_filled": -4.86, "lowest_empty": -4.01}, "HSE06-D3(BJ)": {"highest_filled": -5.02, "lowest_empty": -3.71}}, "dipole_e_Å": 0.51}, {"state": "the path's start", "is": "a minimum", "energy_eV": 0.0}, {"state": "saddle 1", "is": "a saddle", "energy_eV": 0.55, "imaginary_wavenumber_per_cm": 112, "bonded_neighbours_Å": {"Ge97": "N8 2.35, In6 2.69, In10 2.80, In22 3.24", "In6": "N3 2.09, N20 2.17, N8 2.17, Ge97 2.69"}, "bader_charges_e": {"Ge97": 0.36, "In6": 1.31}, "gap_eV": {"r²SCAN+rVV10": 0.92, "HSE06-D3(BJ)": 1.4}, "dipole_e_Å": 0.5, "other_bonds_since_the_reactants": "N8–Ge97 formed, and N4–Ge97 parted"}, {"state": "intermediate 1", "is": "a minimum", "energy_eV": 0.2, "other_bonds_since_the_reactants": "N8–Ge97 formed, and N4–Ge97 parted"}, {"state": "saddle 2", "is": "a saddle", "energy_eV": 0.76, "imaginary_wavenumber_per_cm": 32, "bonded_neighbours_Å": {"Ge97": "N8 1.81, In6 2.66", "In6": "N20 2.21, N3 2.24, N16 2.50, Ge97 2.66"}, "bader_charges_e": {"Ge97": 0.67, "In6": 0.94}, "gap_eV": {"r²SCAN+rVV10": 0.58, "HSE06-D3(BJ)": 0.95}, "dipole_e_Å": 0.39, "other_bonds_since_the_reactants": "In6–N16 and N8–Ge97 formed, and N4–Ge97, In6–N8 and In10–Ge97 parted"}, {"state": "intermediate 2", "is": "a minimum", "energy_eV": -1.41, "bonded_neighbours_Å": {"Ge97": "N8 1.85, N3 1.87, N20 1.98, In6 2.82", "In6": "N16 2.35, Ge97 2.82, In2 2.95"}, "bader_charges_e": {"Ge97": 1.35, "In6": 0.52}, "gap_eV": {"r²SCAN+rVV10": 0.72, "HSE06-D3(BJ)": 1.1}, "dipole_e_Å": 0.53, "other_bonds_since_the_reactants": "In2–In6, N3–Ge97, In6–N16, N8–Ge97 and N20–Ge97 formed, and N3–In6, N4–Ge97, In6–N8, In6–N20 and In10–Ge97 parted"}, {"state": "saddle 3", "is": "a saddle", "energy_eV": -1.01, "imaginary_wavenumber_per_cm": 24, "bonded_neighbours_Å": {"Ge97": "N8 1.86, N3 1.89, N20 1.99, In6 2.96", "In6": "N4 2.34, Ge97 2.96"}, "bader_charges_e": {"Ge97": 1.29, "In6": 0.5}, "gap_eV": {"r²SCAN+rVV10": 0.4, "HSE06-D3(BJ)": 0.63}, "dipole_e_Å": 0.45, "other_bonds_since_the_reactants": "N3–Ge97, N4–In6, N8–Ge97 and N20–Ge97 formed, and N3–In6, N4–Ge97, In6–N8, In6–N20 and In10–Ge97 parted"}, {"state": "the path's end", "is": "a minimum", "energy_eV": -1.38, "bonded_neighbours_Å": {"Ge97": "N8 1.85, N3 1.87, N20 1.97, In6 2.80", "In6": "N4 2.33, Ge97 2.80, In10 2.97"}, "bader_charges_e": {"Ge97": 1.37, "In6": 0.52}, "gap_eV": {"r²SCAN+rVV10": 0.76, "HSE06-D3(BJ)": 1.15}, "dipole_e_Å": 0.53, "other_bonds_since_the_reactants": "N3–Ge97, N4–In6, In6–In10, N8–Ge97 and N20–Ge97 formed, and N3–In6, N4–Ge97, In6–N8, In6–N20 and In10–Ge97 parted"}]}, "structures": {"about": "Positions in Å of the reacting groups and the atoms that hold them, with the vacuum along +z. The slab is periodic in its plane, so two bonded atoms may be printed a cell apart. The minima and saddles are r²SCAN+rVV10's.", "the path's start": "N3 13.16 2.25 14.55; N4 7.26 2.27 14.56; In6 11.16 2.96 14.55; N8 11.17 5.06 14.49; In10 7.19 5.74 14.65; N16 11.16 -0.67 14.54; N20 10.22 2.18 12.71; In22 8.25 2.92 12.56; Ge97 8.47 3.41 15.53", "saddle 1": "N3 13.25 2.21 14.56; N4 7.39 2.36 14.55; In6 11.24 2.78 14.50; N8 10.92 4.94 14.49; In10 7.19 5.80 14.58; N16 11.18 -0.62 14.52; N20 10.24 2.16 12.68; In22 8.24 2.91 12.61; Ge97 9.06 3.96 15.56", "saddle 2": "N3 13.10 2.20 14.54; N4 7.15 2.21 14.54; In6 10.88 2.00 14.82; N8 11.31 5.28 14.62; In10 6.95 5.87 14.35; N16 11.21 -0.45 14.47; N20 10.15 2.13 12.74; In22 8.17 2.89 12.78; Ge97 11.70 4.22 16.04", "saddle 3": "N3 12.97 2.29 14.39; N4 7.30 2.19 14.57; In6 8.89 2.43 16.27; N8 11.25 4.75 14.32; In10 6.99 5.91 14.32; N16 11.12 -0.69 14.56; N20 10.30 2.25 12.79; In22 8.24 2.89 12.72; Ge97 11.18 2.89 14.45", "the path's end": "N3 12.94 2.28 14.39; N4 7.28 2.21 14.52; In6 8.79 3.53 15.72; N8 11.27 4.77 14.24; In10 7.19 5.78 14.64; N16 11.13 -0.70 14.55; N20 10.29 2.24 12.77; In22 8.23 2.89 12.64; Ge97 11.19 2.93 14.38"}, "run_times": ["relaxations with the learned potential PET-MAD and D3(BJ), 5 runs (97 atoms): 51 to 88 s each on 8 vCPUs (AMD EPYC, Intel Xeon).", "r²SCAN+rVV10 relaxation in our DFT code, with the learned potential PET-MAD choosing the steps, 7 runs (97 atoms): 55 to 311 s each on 16 vCPUs (AMD EPYC, Intel Xeon).", "r²SCAN+rVV10 single point in our DFT code, with a search for lower electronic states, 14 runs (97 atoms): 127 to 420 s each on 16 vCPUs (AMD EPYC, AMD EPYC 9755, Intel Xeon 6975P-C).", "search for the step's paths with the learned potential PET-MAD and D3(BJ) (97 atoms): 3,665 s on 16 vCPUs (AMD EPYC).", "r²SCAN+rVV10 search for saddles and their ends in our DFT code, with the learned potential PET-MAD choosing the steps (97 atoms): 2,580 s on 16 vCPUs (Intel Xeon 6975P-C).", "rev-vdW-DF2 single point in our DFT code, with a search for lower electronic states, 2 runs (97 atoms): 87 to 205 s each on 16 vCPUs (AMD EPYC, AMD EPYC 9755).", "RPBE single point in our DFT code, with a search for lower electronic states, 2 runs (97 atoms): 83 to 129 s each on 16 vCPUs (AMD EPYC, Intel Xeon 6975P-C).", "HSE06-D3(BJ) single point in our DFT code, with a search for lower electronic states (97 atoms): 21 s on one H100.", "HSE06-D3(BJ) single point in our DFT code, with a search for lower electronic states (97 atoms): 807 s on 16 vCPUs (Intel Xeon).", "rev-vdW-DF2 single points on 5 structures in our DFT code, with a search for lower electronic states (97 atoms): 480 s on 16 vCPUs (AMD EPYC).", "RPBE single points on 5 structures in our DFT code, with a search for lower electronic states (97 atoms): 1,005 s on 16 vCPUs (Intel Xeon).", "HSE06-D3(BJ) single points on 5 structures in our DFT code, with a search for lower electronic states (97 atoms): 4,883 s on 16 vCPUs (Intel Xeon 6975P-C).", "r²SCAN+rVV10 force constants by finite differences in our DFT code, 6 runs (97 atoms): 469 to 921 s each on 16 vCPUs (AMD EPYC, Intel Xeon, Intel Xeon 6975P-C)."]}